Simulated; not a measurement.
{"material": "amorphous Ta₆₈Ge₂₄Te₈ oxide", "family": "optical oxide films and glasses", "design": {"base": "Ta", "second": "Ge", "second_percent": 24, "third": "Te", "third_percent": 8, "fourth": null, "fourth_percent": 0}, "nominal_atomic_percent": {"Ge": 7.19, "O": 70.06, "Ta": 20.36, "Te": 2.4}, "method": "One cell of this glass, which learned potentials quenched from the melt and DFT then relaxed. One cell's values scatter about the glass's. Springs kept the hot anions from pairing. So fast a quench leaves more disorder than a real glass has, and the composition may really crystallise or unmix. VASP then calculated the cells in r²SCAN+rVV10 at one k-point, without spin. A cell counts as relaxed if no force is over 0.15 eV/Å. A learned potential proposes how the ions follow a strain or a field, and directions in which it slides are pinned. That can leave one cell's modulus a fifth too high. The moduli are Voigt's averages, an upper bound. Neighbours are counted within 1.32 times the cation's usual distance to its three nearest anions, and their means are over the cations. The mean bond length averages each kind of bond's median. The formation energy is from the elements' crystals and molecules, whose runs had their own cutoff and k-meshes, with no correction. The electrons' responses are plain r²SCAN's. The spectrum is of independent electrons on a finer mesh, with the empty bands raised by HSE06's shift. Tauc's line is fitted where α is 30,000 to 200,000 per cm, and no gap is given where it ends well below the cells' lowest transitions. The index is at 633 nm, from ε∞ in a finite field, with that spectrum's dispersion.", "check_against_measurements": {"summary": "Against measurements on dense films and bulk glasses of oxides and oxynitrides, this method's mean error, and its root-mean-square error in a change, were: density 1% low and 5% (45 cases); Young's modulus 18% low and 21% (29 cases); index 1% high and 3% (34 cases); dielectric constant κ 3% low and 37% (76 cases); Tauc gap 13% low and 23% (31 cases, and 1 with no value). Over amorphous materials of all sorts, they were 1% high and 2% for 50 bond lengths, and 1% high and 13% for 53 coordination numbers. No formation energy or thermal conductivity was compared.", "properties": {"density": {"bar": "met", "least_change_taken_as_resolved": "12%"}, "Young's modulus": {"bar": "missed, with an error in a change of 21% (23% among films), against a bar of 11% and 64% for predicting no change", "least_change_taken_as_resolved": "26%"}, "refractive index": {"bar": "missed, with an error in a change of 4.1% among films, against a bar of 3.5% and 19% for predicting no change", "least_change_taken_as_resolved": "7%"}, "dielectric constant κ": {"bar": "missed, with an error in a change of 37% (45% among films), against a bar of 15% and 90% for predicting no change", "least_change_taken_as_resolved": "57%"}, "Tauc gap": {"bar": "missed, with an error in a change of 23%, against a bar of 9% and 39% for predicting no change", "least_change_taken_as_resolved": "26%"}, "mean bond length": {"bar": "missed, with an error in a change of 2.7% among films, against a bar of 2% and 22% for predicting no change", "least_change_taken_as_resolved": "4%"}, "mean coordination number": {"bar": "missed, with an error in a change of 13% (15% among films), against a bar of 10% and 69% for predicting no change", "least_change_taken_as_resolved": "17%"}}}, "atoms_in_the_cell": {"Ge": 7, "O": 70, "Ta": 20, "Te": 3}, "density_g_per_cm3": 6.394, "youngs_modulus_gpa": 68.277, "mean_coordination": 4.933, "mean_bond_length_angstrom": 1.917, "formation_energy_ev_per_atom": -2.568, "static_dielectric_constant": 13.947, "refractive_index": 1.982, "tauc_gap_ev": 4.691, "bulk_modulus_gpa": 49.47, "shear_modulus_gpa": 26.881, "electronic_dielectric_constant": 3.78, "hse06_gap_between_levels_at_gamma_ev": 4.73, "failures": [], "structure_from_the_learned_potential": {"cubic_cell_side_angstrom": 11.332, "positions_angstrom": {"Ge": [[1.356, 2.126, 7.662], [7.091, 3.655, 2.864], [4.443, 7.688, 9.55], [6.571, 4.629, 6.749], [9.094, 1.964, 9.796], [2.275, 9.538, 10.58], [2.975, 4.989, 10.102]], "O": [[7.839, 3.749, 7.689], [8.316, 0.617, 1.383], [4.7, 1.198, 8.801], [6.567, 8.454, 2.008], [6.147, 3.558, 9.737], [5.658, 0.837, 2.475], [3.587, 5.277, 5.427], [5.914, 8.271, 8.835], [7.748, 8.743, 6.995], [10.289, 5.614, 9.006], [5.755, 5.296, 0.688], [10.889, 7.349, 10.988], [8.648, 6.051, 6.975], [5.448, 0.353, 5.287], [5.46, 3.28, 6.969], [5.401, 4.089, 3.007], [2.305, 7.017, 7.186], [7.128, 1.009, 7.13], [6.025, 6.16, 7.333], [1.875, 1.193, 9.003], [0.155, 3.164, 2.24], [0.075, 5.614, 1.246], [8.928, 3.715, 10.12], [7.458, 1.351, 9.882], [1.507, 6.712, 2.804], [1.099, 3.818, 4.709], [10.683, 5.529, 3.912], [4.388, 6.845, 2.691], [2.773, 4.436, 2.992], [8.364, 4.82, 3.08], [7.833, 10.661, 4.418], [3.026, 5.19, 0.503], [0.507, 0.87, 6.722], [11.325, 3.648, 11.017], [8.749, 8.109, 9.343], [9.063, 7.438, 4.613], [8.747, 5.476, 0.469], [6.204, 10.561, 0.169], [0.292, 3.49, 7.889], [11.02, 8.874, 2.131], [4.217, 5.976, 9.369], [4.034, 8.013, 5.07], [9.191, 1.198, 5.625], [2.014, 1.771, 0.417], [7.293, 2.376, 4.042], [9.642, 2.014, 8.11], [7.25, 6.043, 9.727], [10.309, 1.263, 10.781], [3.269, 10.923, 10.773], [6.587, 8.458, 4.667], [7.076, 4.937, 5.117], [7.176, 3.04, 1.172], [2.192, 8.435, 0.631], [9.925, 10.004, 5.97], [4.852, 8.096, 11.262], [9.366, 9.812, 0.121], [2.943, 8.549, 9.281], [11.089, 0.394, 1.739], [3.155, 3.341, 9.719], [1.45, 5.721, 9.651], [0.607, 9.93, 10.352], [4.893, 1.777, 0.047], [3.555, 2.134, 3.937], [9.783, 10.683, 8.642], [2.667, 2.689, 6.644], [2.705, 10.958, 4.879], [11.202, 5.749, 6.72], [4.396, 9.948, 2.99], [11.234, 8.271, 8.345], [9.65, 3.961, 5.735]], "Ta": [[8.952, 5.501, 4.802], [7.471, 7.189, 8.163], [3.35, 1.452, 10.282], [6.461, 1.035, 0.9], [10.363, 5.289, 10.936], [10.112, 0.305, 6.972], [7.302, 0.945, 5.215], [4.272, 5.185, 1.937], [10.221, 9.224, 9.774], [0.764, 4.837, 2.964], [0.661, 7.597, 1.322], [9.822, 4.212, 7.572], [2.872, 3.518, 4.976], [4.073, 0.278, 4.034], [5.226, 8.398, 3.46], [0.235, 2.03, 0.718], [7.142, 4.616, 10.91], [0.634, 6.602, 8.131], [6.203, 2.134, 8.386], [8.387, 9.023, 5.319]], "Te": [[6.641, 8.735, 0.135], [9.599, 10.574, 1.876], [2.562, 6.912, 5.307]]}}, "structure_relaxed_by_dft": {"cubic_cell_side_angstrom": 11.35, "positions_angstrom": {"Ge": [[1.401, 2.075, 7.602], [7.061, 3.724, 2.917], [4.449, 7.706, 9.559], [6.642, 4.587, 6.774], [9.154, 1.974, 9.84], [2.27, 9.551, 10.557], [2.971, 4.994, 10.131]], "O": [[7.951, 3.758, 7.724], [8.361, 0.632, 1.377], [4.766, 1.151, 8.832], [6.503, 8.502, 2.038], [6.217, 3.512, 9.739], [5.702, 0.827, 2.562], [3.614, 5.23, 5.465], [5.915, 8.264, 8.806], [7.732, 8.75, 7.006], [10.308, 5.545, 8.995], [5.732, 5.286, 0.698], [10.894, 7.335, 10.964], [8.65, 6.082, 6.918], [5.45, 0.559, 5.359], [5.602, 3.163, 6.942], [5.34, 4.07, 3.053], [2.318, 6.966, 7.229], [7.311, 0.923, 7.192], [6.036, 6.098, 7.363], [1.943, 1.198, 8.978], [0.162, 3.173, 2.241], [0.017, 5.621, 1.246], [8.926, 3.686, 10.297], [7.535, 1.317, 9.895], [1.493, 6.717, 2.765], [1.101, 3.887, 4.73], [10.666, 5.582, 3.9], [4.385, 6.85, 2.694], [2.747, 4.453, 2.997], [8.311, 4.937, 3.06], [7.799, 10.741, 4.438], [2.976, 5.201, 0.518], [0.468, 0.821, 6.747], [0.013, 3.655, 11.028], [8.752, 8.094, 9.352], [9.036, 7.518, 4.572], [8.725, 5.536, 0.469], [6.213, 10.602, 0.215], [0.386, 3.497, 7.77], [11.043, 8.916, 2.061], [4.237, 5.985, 9.443], [3.988, 7.969, 5.1], [9.248, 1.281, 5.594], [2.051, 1.785, 0.396], [7.369, 2.421, 4.031], [9.739, 2.081, 8.156], [7.238, 6.023, 9.726], [10.384, 1.243, 10.789], [3.269, 10.936, 10.777], [6.536, 8.524, 4.688], [7.085, 4.92, 5.119], [7.155, 3.066, 1.224], [2.186, 8.42, 0.569], [9.874, 10.068, 5.982], [4.859, 8.168, 11.26], [9.388, 9.838, 0.118], [2.955, 8.574, 9.253], [11.123, 0.397, 1.744], [3.223, 3.349, 9.747], [1.445, 5.711, 9.662], [0.597, 9.937, 10.324], [4.916, 1.749, 0.083], [3.369, 2.044, 3.797], [9.748, 10.712, 8.671], [2.702, 2.589, 6.541], [2.791, 10.979, 5.14], [11.201, 5.783, 6.699], [4.305, 9.982, 3.08], [11.231, 8.266, 8.349], [9.658, 3.993, 5.669]], "Ta": [[8.943, 5.577, 4.795], [7.461, 7.187, 8.164], [3.395, 1.452, 10.287], [6.481, 1.063, 0.979], [10.342, 5.279, 10.947], [10.059, 0.346, 6.99], [7.335, 1.013, 5.245], [4.254, 5.188, 1.933], [10.213, 9.24, 9.769], [0.733, 4.864, 2.962], [0.645, 7.6, 1.275], [9.914, 4.198, 7.491], [2.874, 3.493, 4.898], [4.056, 0.284, 4.143], [5.157, 8.418, 3.504], [0.27, 2.042, 0.715], [7.149, 4.621, 10.942], [0.614, 6.594, 8.148], [6.292, 2.06, 8.422], [8.346, 9.078, 5.326]], "Te": [[6.636, 8.787, 0.185], [9.637, 10.602, 1.86], [2.56, 6.824, 5.364]]}}, "run_times": ["melt and quench on the learned potential PET-MAD-S 1.6 (with VASP's single points, to correct its pressure), 6 runs (97 to 100 atoms): 7,537 to 9,080 s each on 4 vCPUs (AMD EPYC).", "r²SCAN+rVV10 relaxation in VASP, 6 runs (97 to 100 atoms): 1,041 to 3,980 s each on 16 vCPUs (AMD EPYC, Intel Xeon).", "r²SCAN response to a field in VASP, 4 runs (97 to 100 atoms): 2,014 to 2,919 s each on 16 vCPUs (AMD EPYC).", "r²SCAN+rVV10 force constants in VASP, 4 runs (97 to 100 atoms): 926 to 1,309 s each on 16 vCPUs (AMD EPYC, Intel Xeon).", "r²SCAN+rVV10 elastic constants in VASP, 6 runs (97 to 100 atoms): 1,563 to 3,265 s each on 16 vCPUs (AMD EPYC).", "HSE06 levels in VASP, 4 runs (97 to 100 atoms): 241 to 423 s each on 16 vCPUs (AMD EPYC, Intel Xeon).", "r²SCAN optical spectrum in VASP, 4 runs (97 to 100 atoms): 820 to 1,575 s each on 16 vCPUs (AMD EPYC, Intel Xeon).", "r²SCAN response to a field in VASP (again, by damped steps, as the Born charges had missed their sum rule) (100 atoms): 5,409 s on 16 vCPUs (AMD EPYC)."]}